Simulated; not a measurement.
{"formula": "BiZrO4", "space_group": "Cmmm", "property": "relaxed structure and formation energy", "method": {"name": "r²SCAN", "program": "dft", "known_error": "On oxides and halides in our tests, it missed measured formation enthalpies by 0.07 eV per atom and volumes by 1% on average. Its competing phases and elements may have used any of our builds. Put on one zero, their energies agreed within 0.13 meV per atom in nine of ten, but about one magnetic run in fifty ended in another state."}, "notes": ["A learned potential took the relaxation's first steps, and DFT finished it. No distortion of lower symmetry was looked for, except any that an order of spins or orbitals brings, so the crystal may be unstable against one.", "The values with spin–orbit coupling rest on a further run, with no atom moved. All the others leave it out. In our tests on four compounds of Pb, formation energies lay 0.12 eV per atom below measured enthalpies on average without the coupling, and 0.03 below with it.", "The hull is built from a list of measured and predicted phases of these elements, in the same method. Most of those were relaxed by a learned potential and then loosely by DFT, which in a few left the potential's cell as it was.", "In our tests the cohesive energies of 22 transition metals missed by 0.4 eV per atom on average, and a compound carries its elements' errors in proportion.", "Without spin–orbit coupling, which lowers free atoms of Tl, Pb, Bi and Po, the cohesive energy is too high.", "The states at the Fermi level are averaged over about 0.1 eV.", "A label such as O1 counts that element's sites, in the structure's order.", "The formation energy is relative to rhombohedral Bi, ω-Zr (lower in r²SCAN than its usual form) and O₂ molecules."], "caution": "Some of these results are doubtful; see the notes after them.", "structure": {"cell": {"a": 7.062, "b": 7.059, "c": 3.387}, "sites": [["Bi", "2a", 0, 0, 0], ["Zr", "2c", 0.5, 0, 0.5], ["O", "4g", 0.3174, 0, 0], ["O", "4j", 0, 0.2013, 0.5]], "relaxed_in": "r²SCAN", "before_relaxation": {"source": "a calculated one from the Alexandria database", "space_group": "Cmmm", "cell": {"a": 7.16, "b": 7.172, "c": 3.415}, "sites": [["Bi", "2a", 0, 0, 0], ["Zr", "2c", 0.5, 0, 0.5], ["O", "4g", 0.3176, 0, 0], ["O", "4j", 0, 0.2027, 0.5]]}}, "values": {"formation_energy_eV_per_atom": -2.303, "energy_above_hull_meV_per_atom": 118, "cohesive_energy_eV_per_atom": 5.53, "band_gap_eV": 0.0, "states_at_fermi_level_per_eV_per_atom": 0.24, "unenhanced_sommerfeld_coefficient_mJ_per_K2_per_mol_of_atoms": 0.56, "density_g_per_cm3": 7.16, "volume_Å3_per_atom": 14.07, "magnetic_order": "none", "formation_energy_with_spin_orbit_eV_per_atom": -2.218, "band_gap_with_spin_orbit_eV": 0.0, "states_at_fermi_level_with_spin_orbit_per_eV_per_atom": 0.24, "dimensions_of_bonding": 3, "is_polar": false, "nearest_neighbours_Å": {"Zr–O": 2.11, "Bi–O": 2.21}, "neighbours": {"Bi": "6 O (4 at 2.21 and 2 at 2.24 Å) [BiO₆ octahedron, angles 80 to 100°]", "Zr": "6 O (2 at 2.11 and 4 at 2.13 Å) [ZrO₆ octahedron, angles 75 to 105°]", "O1": "2 Zr at 2.13 Å and 1 Bi at 2.24 Å", "O2": "1 Zr at 2.11 Å and 2 Bi at 2.21 Å"}, "shortest_distances_of_other_pairs_Å": {"Bi–Bi": 3.39, "Zr–Zr": 3.39, "Bi–Zr": 3.91}, "lowest_mixture_of_other_formulas": [{"formula": "BiO2", "space_group": "C2/c", "share_of_atoms": 0.5, "formation_energy_eV_per_atom": -1.1, "structure_is_from": "the Materials Project"}, {"formula": "ZrO2", "space_group": "P2_1/c", "share_of_atoms": 0.5, "formation_energy_eV_per_atom": -3.742, "structure_is_from": "the Materials Project"}], "energy_above_that_mixture_meV_per_atom": 118}, "notes_on_the_results": {"notes": ["Through its 6 O, Bi shares edges with 2 Bi, and corners with 8 Zr. Through its 6 O, Zr shares edges with 2 Zr, and corners with 8 Bi.", "Another structure of this formula, one from the Materials Project in space group P-1, lies 74 meV per atom below the crystal. That structure has a formation energy of −2.377 eV per atom and 13.3 Å³ per atom, and is listed with 24 atoms in its primitive cell. On its own mesh of k-points, that structure's gap is 1.5 eV in r²SCAN.", "No lower state came from starting with parallel or opposed spins.", "By the formula's charges, its Bi has a partly filled s shell, so in the real crystal those ions may split into two valences and open a gap. In our tests BaBiO₃, SrBiO₃ and BiO₂ were metals with one Bi site, but had gaps in lower forms with two."]}, "run_times": {"relaxation_and_ground_state": ["The learned potential PET-MAD, first guess at the structure, which DFT may not use (6 atoms): 16 s on 4 vCPUs (AMD EPYC).", "r²SCAN single point, 11 runs: from 6 s (6 atoms, 192 k-points, light settings) to 14 s (6 atoms, 1,000 k-points) on 4 vCPUs (AMD EPYC), summing to 1.8 min.", "r²SCAN relaxation (6 atoms, 448 k-points, 5 steps): 15 s on 4 vCPUs (AMD EPYC).", "r²SCAN single point with band energies (6 atoms, 512 k-points, bands at 422 k-points): 8 s on 16 vCPUs (AMD EPYC).", "r²SCAN single point with density of states (6 atoms, 216 k-points, 1,728-point k-mesh for the density of states): 9 s on 4 vCPUs (AMD EPYC).", "r²SCAN+SOC single point with density of states (6 atoms, 216 k-points, 1,728-point k-mesh for the density of states): 14 s on 16 vCPUs (AMD EPYC).", "Together these used 16 vCPU-minutes."]}}